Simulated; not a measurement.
{"formula": "Au5Bi4", "space_group": "I4/mmm", "property": "relaxed structure and formation energy", "method": {"name": "r²SCAN", "program": "dft", "known_error": "On compounds other than oxides and halides in our tests, it missed measured formation enthalpies by 0.06 eV per atom and volumes by 1.6% on average. Its competing phases and elements may have used any of our builds. Put on one zero, their energies agreed within 0.13 meV per atom in nine of ten, but about one magnetic run in fifty ended in another state."}, "notes": ["A learned potential took the relaxation's first steps, and DFT finished it. No distortion of lower symmetry was looked for, except any that an order of spins or orbitals brings, so the crystal may be unstable against one.", "The values with spin–orbit coupling rest on a further run, with no atom moved. All the others leave it out. In our tests on four compounds of Pb, formation energies lay 0.12 eV per atom below measured enthalpies on average without the coupling, and 0.03 below with it.", "The hull is built from a list of measured and predicted phases of these elements, in the same method. Most of those were relaxed by a learned potential and then loosely by DFT, which in a few left the potential's cell as it was.", "In our tests the cohesive energies of 22 transition metals missed by 0.4 eV per atom on average, and a compound carries its elements' errors in proportion.", "Without spin–orbit coupling, which lowers free atoms of Tl, Pb, Bi and Po, the cohesive energy is too high.", "The states at the Fermi level are averaged over about 0.1 eV.", "A label such as Au1 counts that element's sites, in the structure's order.", "The formation energy is relative to fcc Au and rhombohedral Bi.", "Our list of phases has no other structure of this formula, so none was compared."], "structure": {"cell": {"a": 9.798, "c": 4.423}, "sites": [["Au", "2a", 0, 0, 0], ["Au", "8h", 0.331, 0.331, 0], ["Bi", "8i", 0.2921, 0, 0]], "relaxed_in": "r²SCAN", "before_relaxation": {"source": "a calculated one from the Alexandria database", "space_group": "I4/mmm", "cell": {"a": 9.776, "c": 4.498}, "sites": [["Au", "2a", 0, 0, 0], ["Au", "8h", 0.3341, 0.3341, 0], ["Bi", "8i", 0.2974, 0, 0]]}}, "values": {"formation_energy_eV_per_atom": 0.097, "energy_above_hull_meV_per_atom": 108, "cohesive_energy_eV_per_atom": 2.82, "band_gap_eV": 0.0, "states_at_fermi_level_per_eV_per_atom": 0.32, "unenhanced_sommerfeld_coefficient_mJ_per_K2_per_mol_of_atoms": 0.75, "density_g_per_cm3": 14.24, "volume_Å3_per_atom": 23.59, "magnetic_order": "none", "formation_energy_with_spin_orbit_eV_per_atom": 0.158, "band_gap_with_spin_orbit_eV": 0.0, "states_at_fermi_level_with_spin_orbit_per_eV_per_atom": 0.39, "dimensions_of_bonding": 3, "is_polar": false, "nearest_neighbours_Å": {"Au–Bi": 2.86}, "neighbours": {"Au1": "4 Bi at 2.86 Å and 8 Au at 3.22 Å [cuboctahedron]", "Au2": "6 Bi (4 at 3.01 and 2 at 3.27 Å) and 6 Au (2 at 3.15, 2 at 3.22 and 2 at 3.31 Å) [cuboctahedron]", "Bi": "7 Au (1 at 2.86, 4 at 3.01 and 2 at 3.27 Å)"}, "shortest_distances_of_other_pairs_Å": {"Bi–Bi": 3.63}, "lowest_mixture_of_other_formulas": [{"formula": "AuBi", "space_group": "P6_3/mmc", "share_of_atoms": 0.889, "formation_energy_eV_per_atom": -0.012, "structure_is_from": "Alexandria"}, {"formula": "Au", "share_of_atoms": 0.111}], "energy_above_that_mixture_meV_per_atom": 108}, "notes_on_the_results": {"notes": ["No lower state came from starting with parallel spins."]}, "run_times": {"relaxation_and_ground_state": ["The learned potential PET-MAD, first guess at the structure, which DFT may not use (9 atoms): 14 s on 4 vCPUs (AMD EPYC).", "r²SCAN single point, 4 runs (9 atoms): from 12 s (160 k-points, light settings) to 19 s (160 k-points, spin-polarised, light settings) on 4 vCPUs (Intel Xeon), summing to 68 s.", "r²SCAN relaxation (9 atoms, 180 k-points, 6 steps): 50 s on 4 vCPUs (Intel Xeon).", "r²SCAN relaxation (9 atoms, 648 k-points, 7 steps): 24 s on 16 vCPUs (Intel Xeon).", "r²SCAN single point with band energies (9 atoms, 192 k-points, bands at 129 k-points): 6 s on 16 vCPUs (AMD EPYC).", "r²SCAN single point with density of states (9 atoms, 81 k-points, 648-point k-mesh for the density of states): 27 s on 4 vCPUs (Intel Xeon).", "r²SCAN+SOC single point with density of states (9 atoms, 81 k-points, 648-point k-mesh for the density of states): 18 s on 16 vCPUs (AMD EPYC).", "Together these used 23 vCPU-minutes."]}}